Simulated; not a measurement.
{"film": "TiN", "face": "TiN(100)", "precursor": "TiCl4", "co_reactants": ["NH3", "H2"], "about": "A calculated cycle of thermal atomic layer deposition (ALD), in growth on one face of the film itself, so it says nothing of nucleation on another material. Its values are calculated, and use a measurement only where they say so. The precursor and the process may never have been tried, and volatility wasn't calculated. * marks an adsorbed species, (g) a gas and (s) a solid. Formulas show which atoms are joined, and no multiple bonds.", "caveat": "In rev-vdW-DF2's tests of this slab with Cl, CO and an adatom, a finer k-mesh than the energies' moved an energy of adsorption by up to 0.03 eV (1.4%), a wider cell (where the site was the same) by 0.010 eV (0.5%), and more held layers by 0.12 eV (6.2%), where the percentages are of those energies' mean size. Its low work function can bring the program's warning of density in the vacuum, but 7.5 Å more vacuum moved the energies of NH₃, NH₂ and Br by under 0.001 eV (0.1% of their binding). Vibrations are taken on a rigid slab, so by the reduced mass the stretch of a bond to one of its N, other than H's, can be a quarter or more too low.", "series": ["Thermal ALD on TiN(100) with NH3 and then H2, in which the metal's precursor changes", "Thermal ALD on TiN(100) from TiCl4, in which the co-reactant changes", "Thermal ALD from TiCl4 and NH3 and then H2, in which the film or its face changes"], "conditions": "TiCl4 at 10 Pa for 2 s, then NH3 at 100 Pa for 10 s, then H2 at 100 Pa for 10 s, each followed by 5 s in vacuum.", "method": {"slab": "The slab was cut from the crystal at rev-vdW-DF2's lattice (a = 4.230 Å), and is 6.4 Å thick, with its lowest 50% of atoms held and N and Ti outermost. In rev-vdW-DF2 it had the lowest surface energy of 6 endings with the film's own formula, of 6 low-index faces that aren't polar, each in its smallest cell.", "dft": "Plane-wave PAW DFT in our DFT code. Each adsorbed fragment and each step was calculated alone on a slab about 11 to 14 Å wide. Learned potentials proposed poses and paths, and rev-vdW-DF2 gave the structures and the adsorbates' harmonic vibrations. r²SCAN+rVV10, optB88-vdW and RPBE are single points on those. optB88-vdW is close kin to rev-vdW-DF2, so their agreement shows little. RPBE has no dispersion, and can leave a molecule unbound on those structures, which acts as a false barrier to its landing, so its kinetics means little for bulky precursors.", "network": "The steps were listed by rule: the loss of each ligand, the scissions of small fragments, chosen transfers of H and of ligands, and the ways to volatile products. A step outside that list may be faster. A metal complex or silane that any of our cycles doses is taken only in the pose in which it lands, even where a step makes it on the face. Some have a form that is lower by 0.2 to about 2 eV, so such a step can be far too slow. On a nitride the metal can also take one NH3, or a fragment of it, which may have fewer H as ligands leave. It keeps that while its other ligands leave in one assumed order. The metal and its N then join a nitride as at a kink, bare or with one adsorbed O, or in the further run with one halogen, and nitrides can grow in every run. No N bridges two adsorbed metal atoms, and the slab's own N can be bonded to, but leaves only by way of the solid. An amine or a hydrazine gives the metal N only by breaking on the face. For crowding, species with only N, H and the metal count as a co-reactant's, whichever reactant brought their N.", "rates": "Harmonic transition-state theory, on the adsorbates' own modes less a saddle's lowest, with those under 50 cm⁻¹ raised to that, and ideal gases with their full entropy. There's no tunnelling, and equivalent paths count once. Diffusion and a molecule's landing in its adsorbed state are assumed to have no barrier. An atom joins or leaves a solid, with no barrier, as a bare adatom. On a flat face a lone one usually lies well above the solid, so the last ligand may leave more easily at a real step or island. A metal atom can also do so with one of the face's O, as at a kink, and in a further run with one halogen. Either can give etching, which may or may not be real. Where DFT's layers of a compound film's own elements, or of Al or Zn, gather into islands, atoms also pass straight between those and the solids, which can speed etching as well as growth, though a step's values are a lone adatom's. Other atoms first have to leave theirs.", "simulation": "Our own mean-field rate equations, with 15 sites a nm² and nothing fitted to measurements, ran from the clean face for up to 100 cycles. Residues can go on building up for thousands, so even a growth that isn't marked as still changing may later fall, or stop. By-products never return, one with a metal, Si or B but no C or H leaves no faster than its vapour pressure in that functional allows (where it isn't also a reactant, and the calculated solids and 100 Pa of O2 can make it up; RPBE's is often many powers of ten above the others', and can give false etching), and the face keeps its structure. In a cycle, residues stay on top and block the face, and a solid that their chemical potentials favour is only noted. The precursor was also run by itself, on the steps that all its cycles on this face share, and once more with its metal's carbides, nitrides, oxides and phosphides free to grow and one atomic layer of the film within reach. Any carbon of its own can also become graphite, with no barrier, in a third such run, and in no other. In those three its own O, and its N except on a nitride, are crowded as its other fragments are. No other solid has a surface of its own, so the model can miss the growth of an oxide that ends a real window. The cycles ended sooner only where they repeated exactly, or were very slow to integrate. Any others are marked as still changing if their deposit varied by over 5% plus 0.005 atoms a nm² in the last 30, unless they swing. A swing's mean can depend on the time steps. The metal and each calculated compound of the film's two elements can grow, with no barrier to nucleation or to mixing, though a bare metal atom reaches a compound only through its pure solid, and one atomic layer of the earlier film can react in each cycle, or in the whole of a reactant's run by itself. Many windows rest on that depth. Bare foreign adatoms that are under 1e-20 a site name no solid, unless the face also holds islands of them, or bare carbon chains.", "crowding": "A fragment's binding weakens as in DFT's layers of it, or of one with the same two or more atoms other than H, and steeply beyond the densest, which a small cell can make too sharp for a large ligand. Any other, and NH3, is raised by the layer's spreading pressure times its van der Waals footprint, and if it's volatile by at most its binding. Any attraction in DFT's layers is left out, unless single atoms gather into islands. A gas with a calculated vapour pressure counts as volatile above 1e-4 Pa, a sharp switch that can itself start or stop the growth. Only this cycle's own layers lend their curves, so another cycle on this face may crowd the same fragment differently. A molecule that may lie on top of the layer takes almost no room, so one that evaporates slowly can pile up past a layer. A metal complex's saddle is raised as its reactants are, and any other by the mean of its two sides. There are no hydrogen bonds between unlike species, so NH3 and H2O are hindered too much. In 5678 of our rev-vdW-DF2 calculations of a fragment or a saddle in a layer of another, made after this rule was chosen, the mean rise was 0.52 eV, and 0.80 eV by this rule, whose mean error was 0.50 eV (77% of the rises' mean size). 40% of those layers were of O, CO, Cl or F, and 75% on pure metals. A full layer can jam, since a step's products need their whole size in it, which can give a false lack of growth. Growth can be very sensitive to those sizes: making one residue 7% smaller cut one cycle's a hundredfold, and giving fragments that differ only in H their own sizes, in place of one, moved some onsets by over 200 K, in several functionals alike. The model also assumes that H crowds only H, that bare metal atoms crowd only each other, that a co-reactant's own O, N, halogen, Si, B, Al or Zn species crowd only each other (but for O beside a halide or oxide precursor), and that all the rest crowd each other. In DFT's layers those groups do crowd each other. The assumption stands in for a real layer's defects and for reactions on top of it, so the groups' amounts can add up to more than a real face holds. One further run has a single group."}, "checks_against_measurements": ["This model missed our pass mark against published processes (70% of each outcome right, and temperatures within 50 K, better than guessing their median and 75% in order). So did an earlier version, whose cases guided its changes. It ran at its own doses, on flat faces, and is fitted to no case, but wasn't built blind to any. Growth counted, self-limited or not, at any temperature that the paper tried, unless one foreign solid stayed favoured. The figures are rev-vdW-DF2's. Its new cases are too few for a pass. Of 6 processes that grew the metal, it grew it in 3, but all of those are just old cases with one more dose. In 6 that grew an oxide or a nitride, it grew no metal, but nothing else either. For 7 precursors, its temperatures of decomposition were a mean 219 K from the published ones (42% of the absolute temperature; +162 K with its sign), or 120 K (23%; +40 K) if their carbon can become graphite, against 85 K for guessing their median. Many of the published ones are only upper bounds, and one is disputed. On the old cases, which are no test of the changes, it grew the metal in 19 of the 24 that did (RPBE in 4, and rev-vdW-DF2 in 2 if every adsorbate crowds every other), and wrongly in 3 of the 11 that didn't. It was off by 78 K (16%; +58 K) in 18 lowest reported temperatures of growth, against 47 K for guessing, and by 267 K (50%; +255 K) in 8 of decomposition, or 126 K (24%; +37 K) with graphite, against 86 K. Temperatures outside 50 to 650 °C count as those ends, and without graphite 9 of the 15 precursors didn't decompose below 650 °C. Most of the processes that grew the metal burn the ligands of Ru, Rh or Ir, and none confirms the model's growth from a chloride, or of a silicide or an aluminide.", "The model also missed our pass mark on published processes for Co, Cu, Ni, Pt, W and four nitrides, with no silicide or aluminide among them. They were listed beforehand, but the model was then changed after runs on closely related cycles, and a few weren't calculated. In rev-vdW-DF2 it grew the metal in 13 of 15 that did (7 if every adsorbate crowds every other, and 4 in RPBE), though two of those were only a Cu precursor's own decomposition. The count stayed at 13 until more of nitrogen's steps were added, which made it 14, but that came after these results had been seen, so the gain is no test. It grew the metal in just 2 of 12 more that had been set aside as poorer tests. It grew a conducting nitride in 2 of 10 that did, and only from 450 °C. Of 28 that gave an oxide, another nitride or nothing, it wrongly grew the conductor in 11 (4 with that crowding), and nothing in 14. With O₂ or O₃ as the only co-reactant, all 12 processes of Co, Cu, Ni and W really gave oxides, but it gave the metal in 7. It was off by a mean 122 K (23% of the absolute temperature; +89 K with its sign) in 11 lowest reported temperatures of growth, most of all on the nitrides, against 79 K for guessing their median. In 11 temperatures of decomposition, many only bounds and none on Cu or Ni, it was off by 264 K (51%; +264 K), or 135 K (26%; +84 K) with graphite, against 66 K. Those figures count as 650 °C the 2 that didn't grow below that, and the 7 that didn't decompose (1 with graphite).", "Against the tabulated enthalpies of 26 whole reactions of 12 precursors (halides, carbonyls and RuO₄), for each molecule of precursor, the mean absolute error was 1.57 eV (47% of the mean size) in rev-vdW-DF2, 1.59 (47%) in r²SCAN+rVV10, 1.94 (57%) in optB88-vdW and 1.76 (52%) in RPBE. Every one was too far uphill in every method, so the methods' spread doesn't show this error. VASP repeated three of them in all but RPBE, and was a further 0.05 to 0.36 eV uphill (2% to 13% of the error). In rev-vdW-DF2, 93 differences between them of over 0.3 eV (5.1 on average) were 15% off, and 95% had the right sign. So rev-vdW-DF2 missed our pass mark (0.5 eV and 15%). For 3 that burn two precursors' ligands, the mean absolute error was 5.53 eV (8.9% of the mean size) in rev-vdW-DF2, 4.46 (7.1%) in r²SCAN+rVV10, 5.67 (9.1%) in optB88-vdW and 4.88 (7.8%) in RPBE. So rev-vdW-DF2 missed our pass mark (the same).", "Against 15 barriers of small molecules on Ru, Rh, Ir and NiAl, derived from measurements (three are those of functionals that match molecular beams, one of them RPBE), the mean absolute error was 0.41 eV (46% of the mean size) in rev-vdW-DF2, 0.50 (55%) in r²SCAN+rVV10, 0.35 (39%) in optB88-vdW and 0.16 (18%) in RPBE. On average rev-vdW-DF2 put the 7 from the gas 0.56 eV (77%) too low, the 5 splittings on the surface 0.29 eV (31%) too low and the 3 recombinations 0.28 eV (22%) too high. In rev-vdW-DF2, 29 differences between them of over 0.2 eV (0.87 on average) were 58% off, and 86% had the right sign. So rev-vdW-DF2 missed our pass mark (0.2 eV and 25%, with differences under 50% off and 85% right in sign). RPBE met it. Trends between faces are barely tested. No measured case had a halogen, a precursor or a large ligand, or was on Mo or a silicide.", "Against 9 binding energies of H, O and small molecules on Ru, Rh and Ir, derived from measurements, the mean absolute error was 0.33 eV (29% of the mean size) in rev-vdW-DF2, 0.49 (43%) in r²SCAN+rVV10, 0.33 (29%) in optB88-vdW and 0.29 (25%) in RPBE. In rev-vdW-DF2, all of them were too strong. RPBE's error is mostly that of NH₃ and two alkanes, which it binds too weakly or not at all. In rev-vdW-DF2, 7 differences between them of over 0.2 eV (0.61 on average) were 25% off, and 100% had the right sign. So rev-vdW-DF2 missed our pass mark (0.2 eV and 25%, with differences under 50% off and 85% right in sign). Trends between faces are barely tested. No measured case had a halogen, a precursor or a large ligand, or was on Mo or a compound."], "this_network": {"fragments": 55, "steps": {"with a saddle": 99, "with no saddle on their lowest proposed path": 3, "with an estimated top": 15, "dropped, since a fragment of theirs falls apart by itself": 2, "left out for want of a value": 2}, "layers": 7, "left_out": ["TiNCl3* + H* → TiNCl2* + HCl*", "Ti(NH2)Cl* + H* → Ti(NH2)* + HCl*"]}, "how_steps_are_given": "Each functional's list is the reaction energy and the barrier (electronic, in eV), and log10 of the rate constant per second at 200, 300 and 400 °C. All are for the bare face, and count from reactants that lie apart, so crowding changes them. A rate is the constant times each reactant's coverage, and a landing's is for one site at its dose's pressure. The bonds and the prefactor are rev-vdW-DF2's, and the prefactor goes with the electronic barrier at 300 °C. The lists of fastest steps rank only scissions, chosen transfers and desorption, and not additions or most other reverse steps, which may be faster.", "cycle": {"simulation": "rev-vdW-DF2's at 450 °C", "outcome": "self-limited growth", "its last cycle's balance for each Ti atom, to two figures, without traces but with side reactions, which an endless supply of gas can make huge": "6.8 TiCl4(g) + 2.3 H2(g) + 1.9 NH3(g) → TiN(s) + 5.8 TiCl3(g) + 0.16 NHNH(g) + 0.27 N2(g) + 9.8 HCl(g)", "route": "One closed route along that cycle's net flows, for one unit of TiN. Others run beside it, so its net reaction needn't be the balance.", "net": {"reaction": "TiCl4(g) + 1/2 H2(g) + NH3(g) → TiN(s) + 4 HCl(g)", "electronic energy, and free energy at 200, 300 and 400 °C with each gas at 1 bar, in eV": {"rev-vdW-DF2": [1.82, 0.72, 0.55, 0.38], "r²SCAN+rVV10": [1.97, 0.87, 0.7, 0.52], "optB88-vdW": [1.97, 0.87, 0.7, 0.52], "RPBE": [2.44, 1.33, 1.16, 0.99]}, "agreement": "The functionals agree on the sign at 300 °C, where they differ by up to 0.61 eV, or 78% of its mean size."}, "doses": [{"dose": "TiCl4", "sum": "TiCl4(g) → TiCl4*", "steps": [{"step": "TiCl4(g) → TiCl4*", "rev-vdW-DF2": [-3.84, 0.0, 3.8, 3.7, 3.7], "r²SCAN+rVV10": [-4.39, 0.0, 3.8, 3.7, 3.7], "optB88-vdW": [-4.0, 0.0, 3.8, 3.7, 3.7], "RPBE": [-2.08, 0.0, 3.8, 3.7, 3.7]}]}, {"dose": "NH3", "sum": "TiCl4* + TiNCl3* + NH3(g) → 2 TiNCl2* + 3 HCl(g)", "steps": [{"step": "TiNCl3* → TiNCl2* + Cl*", "rev-vdW-DF2": [0.31, 0.66, 5.9, 7.1, 8.0], "r²SCAN+rVV10": [0.33, 0.72, 5.3, 6.6, 7.5], "optB88-vdW": [0.3, 0.65, 6.0, 7.2, 8.1], "RPBE": [0.06, 0.59, 6.6, 7.7, 8.5], "bonds_at_the_saddle": "Ti–Cl 3.78 Å", "log10_prefactor": 12.9}, {"step": "NH3(g) → NH3*", "rev-vdW-DF2": [-0.86, 0.0, 5.3, 5.2, 5.2], "r²SCAN+rVV10": [-0.93, 0.0, 5.3, 5.2, 5.2], "optB88-vdW": [-0.89, 0.0, 5.3, 5.2, 5.2], "RPBE": [-0.37, 0.0, 5.3, 5.2, 5.2]}, {"step": "NH3* → NH2* + H*", "rev-vdW-DF2": [0.78, 1.06, 2.4, 4.1, 5.2], "r²SCAN+rVV10": [0.55, 1.03, 2.7, 4.3, 5.4], "optB88-vdW": [0.64, 1.08, 2.1, 3.8, 5.0], "RPBE": [0.67, 1.1, 1.9, 3.7, 4.9], "bonds_at_the_saddle": "N–H 1.51 Å", "log10_prefactor": 13.3}, {"step": "TiCl4* + NH2* → Ti(NH2)Cl4*", "rev-vdW-DF2": [0.01, 1.1, 0.3, 2.4, 3.8], "r²SCAN+rVV10": [0.01, 1.21, -0.8, 1.5, 3.1], "optB88-vdW": [0.03, 1.12, 0.1, 2.2, 3.7], "RPBE": [0.0, 1.12, 0.2, 2.3, 3.7], "bonds_at_the_saddle": "Ti–N 2.95 Å", "log10_prefactor": 12.1}, {"step": "Ti(NH2)Cl4* → Ti(NH2)Cl3* + Cl*", "rev-vdW-DF2": [-0.72, 0.71, 5.4, 6.7, 7.6], "r²SCAN+rVV10": [-0.79, 0.77, 4.8, 6.2, 7.2], "optB88-vdW": [-0.75, 0.7, 5.5, 6.8, 7.7], "RPBE": [-0.72, 0.69, 5.6, 6.9, 7.8], "bonds_at_the_saddle": "Ti–Cl 3.47 Å", "log10_prefactor": 12.9}, {"step": "Ti(NH2)Cl3* → Ti(NH)Cl3* + H*", "rev-vdW-DF2": [0.87, 1.38, -0.3, 2.0, 3.6], "r²SCAN+rVV10": [0.72, 1.43, -0.8, 1.6, 3.3], "optB88-vdW": [0.77, 1.44, -1.0, 1.4, 3.1], "RPBE": [0.81, 1.47, -1.3, 1.2, 2.9], "bonds_at_the_saddle": "N–H 1.41 Å", "log10_prefactor": 14.1}, {"step": "Ti(NH)Cl3* → Ti(NH)Cl2* + Cl*", "rev-vdW-DF2": [0.61, 0.86, 4.0, 5.6, 6.7], "r²SCAN+rVV10": [0.65, 0.92, 3.3, 5.0, 6.2], "optB88-vdW": [0.59, 0.84, 4.2, 5.7, 6.8], "RPBE": [0.33, 0.77, 5.0, 6.4, 7.4], "bonds_at_the_saddle": "Ti–Cl 3.85 Å", "log10_prefactor": 13.1}, {"step": "Ti(NH)Cl2* → TiNCl2* + H*", "rev-vdW-DF2": [0.73, 1.2, 0.5, 2.5, 4.0], "r²SCAN+rVV10": [0.55, 1.22, 0.2, 2.3, 3.8], "optB88-vdW": [0.62, 1.27, -0.2, 1.9, 3.5], "RPBE": [0.68, 1.3, -0.6, 1.7, 3.2], "bonds_at_the_saddle": "N–H 1.36 Å", "log10_prefactor": 13.1}, {"step": "Cl* + H* → HCl(g)", "times": "3", "note": "No minimum was found for HCl*, whose pieces stand for it.", "rev-vdW-DF2": [1.44, 1.44, -0.1, 2.5, 4.3], "r²SCAN+rVV10": [1.84, 1.84, -4.4, -1.0, 1.3], "optB88-vdW": [1.62, 1.62, -2.1, 0.9, 3.0], "RPBE": [1.11, 1.11, 3.4, 5.4, 6.8], "log10_prefactor": 15.2}]}, {"dose": "H2", "sum": "2 TiNCl2* + 1/2 H2(g) → TiN(s) + TiNCl3* + HCl(g)", "steps": [{"step": "TiNCl2* → TiNCl* + Cl*", "rev-vdW-DF2": [1.22, 1.48, -2.8, -0.1, 1.9], "r²SCAN+rVV10": [1.09, 1.57, -3.8, -0.9, 1.1], "optB88-vdW": [1.17, 1.46, -2.6, 0.1, 2.0], "RPBE": [1.03, 1.44, -2.4, 0.3, 2.1], "bonds_at_the_saddle": "Ti–Cl 3.98 Å", "log10_prefactor": 12.9}, {"step": "TiNCl* → TiN* + Cl*", "rev-vdW-DF2": [1.05, 1.18, -0.2, 2.0, 3.5], "r²SCAN+rVV10": [1.22, 1.37, -2.2, 0.3, 2.1], "optB88-vdW": [1.04, 1.17, -0.1, 2.1, 3.6], "RPBE": [1.05, 1.24, -0.9, 1.4, 3.1], "bonds_at_the_saddle": "Ti–Cl 3.76 Å", "log10_prefactor": 12.4}, {"step": "TiNCl2* + Cl* → TiNCl3*", "rev-vdW-DF2": [-0.31, 0.34, 8.4, 9.0, 9.4], "r²SCAN+rVV10": [-0.33, 0.38, 7.9, 8.6, 9.1], "optB88-vdW": [-0.3, 0.35, 8.3, 8.9, 9.4], "RPBE": [-0.06, 0.54, 6.3, 7.3, 8.0], "bonds_at_the_saddle": "Ti–Cl 3.78 Å", "log10_prefactor": 12.0}, {"step": "H2(g) → H2*", "times": "1/2", "rev-vdW-DF2": [-0.12, 0.0, 5.6, 5.6, 5.6], "r²SCAN+rVV10": [-0.17, 0.0, 5.8, 5.7, 5.7], "optB88-vdW": [-0.13, 0.0, 5.7, 5.7, 5.7], "RPBE": [0.07, 0.07, 3.5, 3.9, 4.2]}, {"step": "H2* → 2 H*", "times": "1/2", "rev-vdW-DF2": [0.61, 0.89, 2.6, 4.2, 5.2], "r²SCAN+rVV10": [0.36, 0.85, 3.1, 4.5, 5.5], "optB88-vdW": [0.51, 0.94, 2.0, 3.7, 4.8], "RPBE": [0.54, 0.94, 2.1, 3.7, 4.8], "bonds_at_the_saddle": "H–H 1.19 Å", "log10_prefactor": 11.9}, {"step": "TiN* → TiN(s), as at a kink, with no saddle by assumption", "reaction_energy_eV": {"rev-vdW-DF2": -4.02, "r²SCAN+rVV10": -4.18, "optB88-vdW": -3.94, "RPBE": -3.71}}, {"step": "Cl* + H* → HCl(g)", "values": "as above"}]}]}, "competing_reactions": {"fastest_steps_of_each_reactant_and_ligand": {"TiCl4*": [{"step": "TiCl4* → TiCl3* + Cl*", "rev-vdW-DF2": [0.96, 1.23, 0.3, 2.6, 4.2], "r²SCAN+rVV10": [0.88, 1.3, -0.5, 1.9, 3.6], "optB88-vdW": [0.92, 1.2, 0.5, 2.8, 4.3], "RPBE": [0.67, 1.13, 1.3, 3.4, 4.9], "bonds_at_the_saddle": "Ti–Cl 3.87 Å", "log10_prefactor": 13.4}, {"step": "TiCl4* + H* → TiCl3* + Cl* + H*", "note": "Its top is the highest of several saddles. No minimum was found for HCl*, whose pieces stand for it.", "rev-vdW-DF2": [0.96, 2.03, -8.0, -4.2, -1.5], "r²SCAN+rVV10": [0.88, 2.29, -10.8, -6.4, -3.4], "optB88-vdW": [0.92, 2.12, -9.0, -5.0, -2.2], "RPBE": [0.67, 1.82, -5.7, -2.3, 0.2], "bonds_at_the_saddle": "Ti–Cl 3.81 Å, Cl–H 1.33 Å", "log10_prefactor": 13.7}, {"step": "TiCl4* → TiCl4(g)", "rev-vdW-DF2": [3.84, 3.84, -21.9, -15.0, -10.1], "r²SCAN+rVV10": [4.39, 4.39, -27.7, -19.8, -14.2], "optB88-vdW": [4.0, 4.0, -23.6, -16.4, -11.3], "RPBE": [2.08, 2.08, -3.1, 0.5, 3.1], "log10_prefactor": 18.8}], "NH3*": [{"step": "NH3* + NH* → 2 NH2*", "rev-vdW-DF2": [-0.42, 0.0, 13.0, 13.1, 13.1], "r²SCAN+rVV10": [-0.51, 0.0, 13.0, 13.1, 13.1], "optB88-vdW": [-0.43, 0.0, 13.0, 13.1, 13.1], "RPBE": [-0.42, 0.04, 12.9, 12.7, 12.5], "bonds_at_the_saddle": "N–H 1.29 Å, N–H 1.34 Å", "log10_prefactor": 13.1}, {"step": "NH3* + N* → NH2* + NH*", "rev-vdW-DF2": [-0.68, 0.15, 11.6, 11.6, 11.6], "r²SCAN+rVV10": [-0.97, 0.11, 12.0, 12.0, 11.9], "optB88-vdW": [-0.91, 0.16, 11.4, 11.5, 11.5], "RPBE": [-1.06, 0.24, 10.6, 10.8, 11.0], "bonds_at_the_saddle": "N–H 1.23 Å, N–H 1.40 Å", "log10_prefactor": 12.9}, {"step": "NH3* → NH3(g)", "rev-vdW-DF2": [0.86, 0.86, 7.0, 8.4, 9.3], "r²SCAN+rVV10": [0.93, 0.93, 6.2, 7.7, 8.8], "optB88-vdW": [0.89, 0.89, 6.7, 8.1, 9.1], "RPBE": [0.37, 0.37, 12.2, 12.7, 13.0], "log10_prefactor": 15.9}, {"step": "NH3* → NH2* + H*", "values": "as above"}], "H2*": [{"step": "H2* → H2(g)", "rev-vdW-DF2": [0.12, 0.12, 13.0, 13.1, 13.1], "r²SCAN+rVV10": [0.17, 0.17, 12.6, 12.7, 12.8], "optB88-vdW": [0.13, 0.13, 13.0, 13.1, 13.1], "RPBE": [-0.07, 0.0, 13.0, 13.1, 13.1], "log10_prefactor": 14.1}, {"step": "H2* → 2 H*", "values": "as above"}, {"step": "H2* + Cl* → Cl* + 2 H*", "note": "No minimum was found for HCl*, whose pieces stand for it.", "rev-vdW-DF2": [0.61, 1.78, -5.9, -2.7, -0.4], "r²SCAN+rVV10": [0.36, 1.87, -6.8, -3.5, -1.1], "optB88-vdW": [0.51, 1.81, -6.3, -3.0, -0.7], "RPBE": [0.54, 1.78, -5.9, -2.7, -0.4], "bonds_at_the_saddle": "H–H 3.76 Å, H–Cl 1.30 Å", "log10_prefactor": 13.0}]}, "the_precursor_alone": {"about": "One dose and purge of the precursor on the clean face at 400 °C, in rev-vdW-DF2's simulation.", "gases_given_off_less_taken_up_per_nm2": {"TiCl4(g)": -2.4, "TiCl3(g)": 0.038}, "left_on_each_nm2": {"TiCl4*": 2.4}, "one_of_its_routes": "TiCl4(g) → TiCl4*", "steps": [{"step": "TiCl4(g) → TiCl4*", "values": "as above"}]}, "by_thermodynamics": {"about": "Each reactant's most favourable overall reaction by itself or with the film, whatever its rate, among the calculated solids and this network's gases, by rev-vdW-DF2's free energy at 300 °C.", "TiCl4": "none", "NH3": {"reaction": "NH3(g) → 3/2 H2(g) + 1/2 N2(g)", "electronic energy, and free energy at 200, 300 and 400 °C with each gas at 1 bar, in eV": {"rev-vdW-DF2": [0.84, -0.01, -0.12, -0.24], "r²SCAN+rVV10": [0.99, 0.14, 0.03, -0.09], "optB88-vdW": [0.77, -0.08, -0.19, -0.31], "RPBE": [0.8, -0.05, -0.16, -0.28]}, "agreement": "The functionals disagree on the sign at 300 °C, where they differ by up to 0.22 eV, or 176% of its mean size."}, "H2": "none"}, "decomposition_in_the_gas": {"method": "Single points in Gaussian bases in our DFT code, on PBE0-D3(BJ) structures, for the single steps that a search with the learned potential OrbMol-v2 found likeliest. Saddles have transition-state theory's rates, and bonds that break without one a ceiling, from rejoining at every collision. The rates are for 10 Pa of the vapour in 100 Pa of N2, and are forward ones alone, so less is lost where the products rejoin. Surfaces, chains and routes of several steps aren't counted, and can be far faster. Against 5 measured rates of silanes' and aluminium alkyls' eliminations at high pressure, the rates were off by a mean factor of 18.1 in ωB97M-V, 19.8 in PBE0-D3(BJ) and 86.0 in r²SCAN-D4. As free-energy barriers, in ωB97M-V, 8 differences between them of over 0.2 eV (0.68 on average) were 29% off, and 100% had the right sign. So ωB97M-V missed our pass mark (tenfold, with differences under 50% off and 85% right in sign). No transition metal's rate was checked, nor the slowing at low pressure. These rates aren't in the simulation.", "TiCl4": {"fastest_at_400_°C": "TiCl4 → TiCl3 + Cl", "log10 of a ceiling on the calculated channels' forward rate per second at 200, 300 and 400 °C": {"ωB97M-V": [-22.1, -15.8, -11.4], "PBE0-D3(BJ)": [-23.9, -17.2, -12.6], "r²SCAN-D4": [-27.6, -20.2, -15.1], "ωB97M(2)": [-24.8, -17.9, -13.2], "CCSD(T)": [-24.4, -17.6, -13.0]}}, "NH3": {"fastest_at_400_°C": "NH3 → NH2 + H", "log10 of a ceiling on the calculated channels' forward rate per second at 200, 300 and 400 °C": {"ωB97M-V": [-38.2, -29.6, -23.6], "PBE0-D3(BJ)": [-36.8, -28.6, -22.7], "r²SCAN-D4": [-36.3, -28.1, -22.3], "ωB97M(2)": [-38.4, -29.8, -23.8], "CCSD(T)": [-37.9, -29.4, -23.5]}}, "H2": {"fastest_at_400_°C": "H2 → 2 H", "log10 of a ceiling on the calculated channels' forward rate per second at 200, 300 and 400 °C": {"ωB97M-V": [-39.8, -31.6, -25.8], "PBE0-D3(BJ)": [-38.0, -30.1, -24.5], "r²SCAN-D4": [-39.4, -31.3, -25.6], "ωB97M(2)": [-39.8, -31.6, -25.8], "CCSD(T)": [-40.2, -31.9, -26.1]}}}}, "simulated_growth": {"about": "Simulated every 25 °C. Growth is the metal's atoms a nm² in the last cycle, and counts from 0.15. It's unlimited, as in chemical vapour deposition, if it's over 30 or if a dose of the precursor by itself still deposits over a quarter as much after 200 to 1,900 s of it, on the shared steps, which lack any traps or routes that this cycle's add. That deposit may then still be changing, by tenfold or more. What one reactant deposits otherwise is named at about that share, and etching is a net loss of the metal. Such rates assume an endless supply of gas. Self-limited growth needn't be saturated, since the cycle may clear the residues that stop a reactant by itself. A window is where growth is self-limited, the metal's share of the deposit is within 9 at.% of the film's, the precursor doesn't go on depositing with its residues, and no foreign solid is named. One is named only if it's favoured at the end of every dose (in unlimited growth, of the precursor's), among the elements and the incomplete set of compounds, nearly all binary, that were calculated. The face also has to hold over one atom a nm² of each of its foreign elements, even if only in whole ligands, so a solid may be favoured within a window too. Of several, the one that gains most for each of its atoms is named, though another may be more stable. All four functionals put every checked deposition from a halide, a carbonyl or RuO4 too far uphill, by about half of its enthalpy's mean size, so a lack of growth, or etching, may be false even where they agree.", "doubt": "On a nitride the model has only some of the states through which a real cycle may run, and the metal has to lose its halogens and organic ligands before it joins the film. That can decide the outcome, so a lack of growth may be false. Whether the film grows up to 400 °C in rev-vdW-DF2 is reversed if a metal atom can join or leave the film with one halogen, as at a kink.", "rev-vdW-DF2": {"outcomes": {"50 to 425 °C": "no growth of TiN", "450 to 600 °C": "self-limited growth", "625 to 650 °C": "no growth of TiN"}, "°C": [100, 150, 200, 250, 300, 350, 400], "Ti in a cycle": [0, 0, 0, 0, 0, 0, 0], "N in a cycle": [0, 0, 0, 0, 0, 0, 0], "Ti from the precursor alone": [0, 0, 0, 0, 0, 0, 0], "at_400_°C_where_the_cycles_give_no_growth": {"left_on_each_nm2": {"Ti(NH)Cl3*": 1.1, "TiNCl3*": 0.64, "TiNCl2*": 0.54, "TiCl4*": 0.17}, "most_limiting_step": "TiNCl* → TiN* + Cl*, in the dose and purge of H2. Its barrier on the bare face is 1.18 eV. Made ten times faster both ways, it raises the growth a few cycles later from 0.0024 to 0.021, the most of 34 tried that pile up no residue. Over the last 20 of 200 more cycles the mean growth is 0.021 with that haste, and 0.0024 without."}}, "r²SCAN+rVV10": {"outcomes": {"50 to 500 °C": "no growth of TiN", "525 to 600 °C": "self-limited growth", "625 to 650 °C": "no growth of TiN"}, "°C": [100, 150, 200, 250, 300, 350, 400], "Ti in a cycle": [0, 0, 0, 0, 0, 0, 0], "N in a cycle": [0, 0, 0, 0, 0, 0, 0], "Ti from the precursor alone": [0, 0, 0, 0, 0, 0, 0], "at_400_°C_where_the_cycles_give_no_growth": {"left_on_each_nm2": {"Ti(NH)Cl3*": 1.2, "TiNCl3*": 0.89, "TiNCl2*": 0.23, "TiCl4*": 0.16}, "most_limiting_step": "TiNCl* → TiN* + Cl*, in the dose and purge of H2. Its barrier on the bare face is 1.37 eV. Made ten times faster both ways, it raises the growth a few cycles later from 0.00024 to 0.0023, the most of 33 tried that pile up no residue. Over the last 20 of 200 more cycles the mean growth is 0.0023 with that haste, and 0.00024 without."}}, "optB88-vdW": {"outcomes": {"50 to 450 °C": "no growth of TiN", "475 to 600 °C": "self-limited growth", "625 to 650 °C": "no growth of TiN"}, "°C": [100, 150, 200, 250, 300, 350, 400], "Ti in a cycle": [0, 0, 0, 0, 0, 0, 0], "N in a cycle": [0, 0, 0, 0, 0, 0, 0], "Ti from the precursor alone": [0, 0, 0, 0, 0, 0, 0], "at_400_°C_where_the_cycles_give_no_growth": {"left_on_each_nm2": {"TiNCl3*": 1.5, "Ti(NH)Cl3*": 0.58, "TiNCl2*": 0.33, "TiCl4*": 0.067}, "most_limiting_step": "TiNCl* → TiN* + Cl*, in the dose and purge of H2. Its barrier on the bare face is 1.17 eV. Made ten times faster both ways, it raises the growth a few cycles later from 0.0013 to 0.012, the most of 26 tried that pile up no residue. Over the last 20 of 200 more cycles the mean growth is 0.012 with that haste, and 0.0013 without."}}, "RPBE": {"outcomes": {"50 to 650 °C": "no growth of TiN"}, "°C": [100, 150, 200, 250, 300, 350, 400], "Ti in a cycle": [0, 0, 0, 0, 0, 0, 0], "N in a cycle": [0, 0, 0, 0, 0, 0, 0], "Ti from the precursor alone": [0, 0, 0, 0, 0, 0, 0], "at_400_°C_where_the_cycles_give_no_growth": {"left_on_each_nm2": {"Cl*": 2.9, "TiNCl3*": 0.081}, "most_limiting_step": "NH2* → NH* + H*, in the dose and purge of NH3. Its barrier on the bare face is 1.68 eV. Made ten times faster both ways, it raises the growth a few cycles later from 1.4e-07 to 0.0013, the most of 1 tried that pile up no residue. Over the last 20 of 200 more cycles the mean growth is 0.0011 with that haste, and 4.7e-07 without."}}, "rev-vdW-DF2, if every adsorbate crowds every other": {"50 to 450 °C": "no growth of TiN", "475 to 600 °C": "self-limited growth", "625 to 650 °C": "no growth of TiN"}, "rev-vdW-DF2, if a metal atom can join or leave the film with one halogen, as at a kink": {"50 to 300 °C": "no growth of TiN", "325 to 600 °C": "self-limited growth", "625 to 650 °C": "no growth of TiN"}}, "one_simulated_cycle": {"about": "Cycle 8 of rev-vdW-DF2's simulation at 450 °C, on each nm². Only the largest amounts are given.", "doses": [{"dose": "TiCl4", "gases_given_off_less_taken_up": {"TiCl4(g)": -1.7, "TiCl3(g)": 1.4, "HCl(g)": 0.34}, "left_after_its_purge": {"TiNCl3*": 2.0, "TiCl4*": 0.47, "Cl*": 0.11}, "change_in_solids": {}}, {"dose": "NH3", "gases_given_off_less_taken_up": {"HCl(g)": 1.5, "NH3(g)": -0.65, "H2(g)": 0.083, "N2(g)": 0.066, "NHNH(g)": 0.038}, "left_after_its_purge": {"TiNCl3*": 1.3, "TiNCl2*": 0.88, "Ti(NH)Cl3*": 0.2}, "change_in_solids": {"TiN(s)": 0.038}}, {"dose": "H2", "gases_given_off_less_taken_up": {"H2(g)": -0.64, "HCl(g)": 0.56, "NH3(g)": 0.19}, "left_after_its_purge": {"TiNCl2*": 0.99, "TiNCl3*": 0.66, "Ti(NH)Cl3*": 0.33, "TiCl4*": 0.22}, "change_in_solids": {"TiN(s)": 0.21}}]}, "simulated_window_up_to_400_°C": {"rev-vdW-DF2": "none", "r²SCAN+rVV10": "none", "optB88-vdW": "none", "RPBE": "none", "agreement": "No functional has one.", "rev-vdW-DF2, if every adsorbate crowds every other": "none", "rev-vdW-DF2, if the steps whose tops weren't found have no barrier": "none", "rev-vdW-DF2, if a metal atom can join or leave the film with one halogen, as at a kink": "325 to 400 °C"}}